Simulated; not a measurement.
{"formula": "NiNpSn2O8", "space_group": "Cmmm", "property": "magnetic ordering temperature, exchange couplings and magnons", "method": {"name": "r²SCAN+U (U = 2.4 eV on Ni and 1 eV on Np) fit to collinear orders' energies, with a classical Monte Carlo", "program": "The DFT code and UppASD 6.0.2", "known_error": "On oxides and fluorides with a U it was mostly too low, and came within a quarter of the measured ordering temperature for 7 of 9 in our first test but only 1 of 11 in a second, where it gave 0.1 to 2 times the measured one, and it was far too high for a ferromagnetic iodide."}, "notes": ["These values belong to the calculated collinear order, which may well not be the real one, and another order would have others.", "The couplings are from the energies of collinear orders, with the relaxed crystal held. 16 runs were made, in cells of up to 24 atoms. The k-meshes have 32 to 72 points.", "The Curie–Weiss temperature is much rougher than an ordering temperature, and can have the wrong sign where couplings compete.", "With a U the couplings and magnons may still be too strong. Classical spins order too low, which can hide that in the temperature.", "The remaining notes are on the crystal's structure and ground state.", "The ground state's moments on neptunium are the spins alone, without the orbital moments that spin–orbit coupling brings. The real moments on neptunium, and their order, may be quite different, or they may vanish.", "In our tests on oxides, the gap in r²SCAN with a U missed measured ones by 0.5 eV on average, and was about as often too wide as too narrow.", "With spin–orbit coupling a gap in r²SCAN+U is usually too narrow, so it needn't be nearer the real one than the gap without.", "r²SCAN+U can choose the wrong magnetic order, or give one to a crystal that really has none."], "caution": "Some of these results are doubtful; see the notes after them.", "values": {"neel_temperature_K": null}, "structure": {"cell": {"a": 6.891, "b": 6.904, "c": 6.26}, "sites": [["Ni", "2a", 0, 0, 0], ["Np", "2d", 0, 0, 0.5], ["Sn", "4l", 0, 0.5, 0.2402], ["O", "4i", 0, 0.3031, 0], ["O", "4j", 0, 0.3132, 0.5], ["O", "8o", 0.1944, 0, 0.2585]], "relaxed_in": "r²SCAN+U (U = 2.4 eV on Ni and 1 eV on Np)", "starting_structure": "a calculated one from the Alexandria database"}, "ground_state": {"method": "r²SCAN+U", "program": "dft", "energy_above_hull_meV_per_atom": 47, "magnetic_order": "antiferromagnetic"}, "notes_on_the_results": {"notes": ["Because of the f moments of Np, none of the figures below is given as a value.", "They are fitted to E = −Σ J e·e over pairs of unit vectors, so a positive J favours parallel spins. There are 7 couplings, out to 6.9 Å, which take in those of longer bonds. Of the couplings, 1 is too small to tell from none, and taken as none. The fit has no separate term for 3 bonds within that reach, the shortest at 6.89 Å, so their couplings are either missing or taken in by others. The fit misses the energies by 0.01 meV per spin, where those energies span 5.1 meV per spin. The spins are Ni 2.0 and Np 1.0 μB, by the orders' net moments. Spin–orbit coupling is left out, and the functional describes the f moments of Np badly, so what follows may be far from the truth.", "The chief couplings in meV, each with the first atom's number of such neighbours and how their spins lie: Ni–Np −0.97 (2 at 3.13 Å, opposed), +0.13 (8 at 5.80 Å, half opposed); Ni–Ni −0.10 (4 at 4.88 Å, half opposed), +0.26 (2 at 6.26 Å, parallel), −2.71 (2 at 6.89 Å, opposed); Np–Np +0.02 (2 at 6.26 Å, parallel).", "All of one atom's couplings add up to: Ni +7.86, Np +1.97 meV. In such a sum each counts as positive where it favours this order. In the model, parallel spins lie 4.2 meV per spin above this order, with the structure held.", "Cooled in UppASD, the model ends in a spiral or canted state, 0.03 meV per spin below this order. That gain is 1.2% of the cooled state's energy. In that state the Ni–Np pairs at 5.80 Å that are opposed in this order have a mean cosine of +0.28, and the Ni–Np pairs at 5.80 Å that are parallel in this order have a mean cosine of +0.02.", "In a classical Monte Carlo (UppASD) the cooled state orders at 6.9 K, against 25 K in mean field. That state isn't the collinear order that was calculated. The Curie–Weiss temperature is −19 K for these classical spins.", "With the same couplings, quantum spins that all had one S would have mean-field and Curie–Weiss temperatures (S + 1)/S times as large as these classical ones. But the model's moments differ in size, and if the real spins do too, no such factor holds."]}, "run_times": {"this_property": ["r²SCAN+U single point, 16 runs (spin-polarised): from 26 s (12 atoms, 72 k-points) to 2.5 min (24 atoms, 32 k-points) on 4 vCPUs (Intel Xeon), summing to 20 min.", "UppASD, classical Heisenberg Monte Carlo temperature scan with the model's ground state and spin waves (4 spins and 30 couplings per cell, supercells of some thousands of spins): 30 s on 16 vCPUs (Intel Xeon).", "Together these used 88 vCPU-minutes."]}}